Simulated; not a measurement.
{"formula": "Y3Al3Si", "space_group": "Imm2", "property": "electric field gradients and quadrupole couplings", "method": {"name": "r²SCAN", "program": "dft", "known_error": "In our tests on 74 crystals, none a known magnet or with a U, 83 quadrupole couplings lay typically 10% from the measured ones, but small ones can be far off, and in four salts with nearly degenerate d orbitals Fe's Mössbauer splittings were mostly 1.6 to 3 times too large."}, "notes": ["The gradients are for atoms at rest. Vzz is the tensor's principal value of largest size. A coupling is the size of eQVzz/h, for the isotope's tabulated quadrupole moment Q (Stone, IAEA, INDC(NDS)-0833, 2021). A site's number counts its element's sites in the structure's order.", "The gradients are those of the magnetic state, whose order, uneven filling of the orbitals or slight distortion can give a site a gradient or an asymmetry that the structure's symmetry forbids. Where it makes a site's atoms differ, the largest is given. An NQR line leaves out the hyperfine field of that order, which would split it."], "caution": "Some of these results are doubtful; see the notes after them.", "structure": {"cell": {"a": 4.166, "b": 4.207, "c": 18.487}, "sites": [["Y", "2a", 0, 0, 0], ["Y", "2a", 0, 0, 0.3713], ["Y", "2b", 0, 0.5, 0.6807], ["Al", "2a", 0, 0, 0.5429], ["Al", "2a", 0, 0, 0.8258], ["Al", "2b", 0, 0.5, 0.2481], ["Si", "2b", 0, 0.5, 0.1175]], "relaxed_in": "r²SCAN", "starting_structure": "a calculated one from the Alexandria database"}, "values": {"sites": {"Y1": {"Vzz_1e21_V_per_m2": 1.35, "asymmetry": 0.05}, "Y2": {"Vzz_1e21_V_per_m2": -1.2, "asymmetry": 0.94}, "Y3": {"Vzz_1e21_V_per_m2": -2.23, "asymmetry": 0.21}, "Al1": {"Vzz_1e21_V_per_m2": 0.74, "asymmetry": 0.1, "Vzz_axis": "along a", "isotope": "27Al", "quadrupole_coupling_size_MHz": 2.61, "highest_NQR_line_MHz": 0.782}, "Al2": {"Vzz_1e21_V_per_m2": 0.94, "asymmetry": 0.93, "Vzz_axis": "along b", "isotope": "27Al", "quadrupole_coupling_size_MHz": 3.34, "highest_NQR_line_MHz": 0.893}, "Al3": {"Vzz_1e21_V_per_m2": 0.7, "asymmetry": 0.06, "Vzz_axis": "along b", "isotope": "27Al", "quadrupole_coupling_size_MHz": 2.48, "highest_NQR_line_MHz": 0.743}, "Si": {"Vzz_1e21_V_per_m2": 1.11, "asymmetry": 0.55}}}, "ground_state": {"method": "r²SCAN", "program": "dft", "energy_above_hull_meV_per_atom": 87, "magnetic_order": "antiferromagnetic"}, "notes_on_the_results": {"notes": ["By Löwdin's projections, Al1's p orbital along the axis of Vzz holds 0.69 electrons, and the two across it 0.88 each on average; Al2's p orbital along the axis of Vzz holds 0.86 electrons, and the two across it 0.84 each on average; Al3's p orbital along the axis of Vzz holds 0.88 electrons, and the two across it 0.78 each on average. These counts move charge from anions to cations, so they compare only between sites with like neighbours, and to about 0.03 electron. In our tests an imbalance of under 0.2 electron followed the gradient poorly.", "At Y1, Y2, Y3 and Si, a coarser mesh of k-points may change the gradient by up to a quarter, or by 0.04 × 10²¹ V/m² where it is small.", "Where the asymmetry is near 1, Vzz's sign and axis say little.", "The remaining notes are on the crystal's structure and ground state.", "Each spin is spread over several atoms or lies between them. The spin density's absolute value adds up to 0.88 μB per formula unit, and the moments within atomic spheres, without their signs, to 0.29. The state that counts as parallel spins has a net moment of 0.76 μB per formula unit. DFT often gives a metal weak moments that the real one lacks, so this one's may not be real."]}, "run_times": {"this_property": ["r²SCAN single point with electric field gradients, 2 runs (14 atoms, spin-polarised): 4.2 min (288 k-points) and 6.5 min (624 k-points) on 4 vCPUs (Intel Xeon).", "r²SCAN single point (14 atoms, 288 k-points, spin-polarised): 5.2 min on 4 vCPUs (Intel Xeon).", "Together these used 63 vCPU-minutes."]}}